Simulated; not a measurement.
{"formula": "Hf3Zr3FeAl2", "space_group": "P-62m", "property": "orbital make-up of the electronic states", "method": {"name": "r²SCAN, with Löwdin's projections of the states", "program": "our DFT code", "known_error": "In our tests on 61 crystals, our DFT code and VASP agreed within 0.05 eV on a centre and 1 point on a share nine times in ten, but another choice of orbitals often changes a share by 10 to 60% of itself, and typically moves a centre by 0.1 eV, or by 0.3 for an early metal's d and 0.7 for a metal's p."}, "notes": ["Our DFT code projects the states on free atoms' orbitals, made orthogonal by Löwdin's method, and our own script averages over energy, so counts and shares are approximate.", "A shell's centre is the mean energy of the middle 80% of its filled states, over all its element's atoms, and its marks are the means around their 10% and 90% points. Its count includes its share of the bonds, so a formally empty shell has one too.", "Energies are from the Fermi level, and states are counted down to −12 eV, or −17 for Hf 5d, Zr 4d and Al 3p. A shell may have gaps between its marks, so its centre is a mean and needn't be a level. Weight in a distant band can pull a mark far out, and the centre too.", "Densities of states are of both spins, and are converged to about 5%, except beside narrow peaks and in dips. Those at the Fermi level are averaged over about 0.1 eV, so beside a steep edge they take in its tail.", "The rest of the states lies in shells that aren't named, such as most elements' outer s, or in no orbital, as between the atoms. Most metals' empty p shells aren't projected on, so their neighbours' counts and shares take in part of that weight.", "These states are calculated without spin–orbit coupling, which would split Hf 5d.", "The remaining notes are on the crystal's structure and ground state.", "r²SCAN puts the magnetic metals Cr, Fe and Co too low in energy beside many of their compounds, so one that has been made can seem unstable, most of all where that element is among its competing phases.", "r²SCAN can give a metal moments that are too large, or that the real one lacks, and can choose the wrong order."], "structure": {"cell": {"a": 7.874, "c": 3.342}, "sites": [["Hf", "3f", 0.2492, 0, 0], ["Zr", "3g", 0.6037, 0, 0.5], ["Fe", "1b", 0, 0, 0.5], ["Al", "2c", "1/3", "2/3", 0]], "relaxed_in": "r²SCAN", "starting_structure": "a calculated one from the Open Quantum Materials Database"}, "values": {"filled_shells": {"Hf 5d": {"electrons_per_atom": 3.0, "centre_eV": -1.59, "lower_mark_eV": -3.6, "upper_mark_eV": -0.3}, "Zr 4d": {"electrons_per_atom": 3.1, "centre_eV": -1.4, "lower_mark_eV": -3.8, "upper_mark_eV": -0.2}, "Fe 3d": {"electrons_per_atom": 6.9, "centre_eV": -1.92, "lower_mark_eV": -3.0, "upper_mark_eV": -0.7}, "Al 3p": {"electrons_per_atom": 2.4, "centre_eV": -1.97, "lower_mark_eV": -4.5, "upper_mark_eV": -0.4}}, "states_at_the_fermi_level_per_eV_per_atom": 0.98, "mean_states_per_eV_per_atom_in_ranges_from_the_fermi_level": {"−1.5 to 0 eV": 1.21, "−0.3 to 0 eV": 1.17, "0 to 0.3 eV": 0.86, "0 to 1.5 eV": 0.68}, "shares_at_the_fermi_level_percent": {"Zr 4d": 39, "Hf 5d": 30, "Fe 3d": 8, "Al 3p": 8, "the rest": 15}, "states_at_the_fermi_level_per_eV_per_atom_of_its_element": {"Hf 5d": 0.9, "Zr 4d": 1.16, "Fe 3d": 0.7, "Al 3p": 0.34}}, "ground_state": {"method": "r²SCAN", "program": "our DFT code", "energy_above_hull_meV_per_atom": 36, "magnetic_order": "antiferromagnetic"}, "notes_on_the_results": {"notes": ["Within 1.5 eV of the Fermi level the density of states, per eV and atom and averaged over about 0.1 eV, is highest (1.64) at −1.05 eV. It stays above half of that from −1.43 to +0.23 eV. Within 1.5 eV of the Fermi level it is lowest (0.52) at +0.70 eV."]}, "run_times": {"this_property": ["Our DFT code, r²SCAN single point with density of states (18 atoms, 165 k-points, 900-point k-mesh for the density of states, spin-polarised): 3.6 min on 16 vCPUs (AMD EPYC)."]}}